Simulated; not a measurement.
{"formula": "Ca6Ag5Bi", "space_group": "Immm", "property": "plasma frequency and Fermi velocity", "method": {"name": "r²SCAN", "program": "The DFT code and BoltzTraP2 26.3.1", "known_error": "In our tests on 28 metals, its plasma frequencies missed the measured ones by 13% in the median and were mostly too high, most of all in the magnets Fe and FeSn, at 1.7 and 2.6 times the measured."}, "notes": ["BoltzTraP2 interpolated the bands from 5617 irreducible k-points. The sums over the Fermi surface are at 300 K, without spin–orbit coupling. The plasma frequency is Drude's, unscreened. All electrons are taken to have one mean free path λ, which isn't calculated. Correlations that make electrons heavier are left out."], "structure": {"cell": {"a": 5.205, "b": 7.529, "c": 15.896}, "sites": [["Ca", "4g", 0, 0.2423, 0], ["Ca", "8l", 0, 0.2526, 0.3315], ["Ag", "2b", 0, 0.5, 0.5], ["Ag", "4i", 0, 0, 0.1656], ["Ag", "4j", 0.5, 0, 0.3264], ["Bi", "2c", 0.5, 0.5, 0]], "relaxed_in": "r²SCAN", "starting_structure": "a calculated one from the Alexandria database"}, "values": {"plasma_frequency_eV": 3.55, "rms_fermi_velocity_1e5_m_per_s": 5.07, "resistivity_times_mean_free_path_1e-16_ohm_m2": 21.4, "lowest_plasma_frequency_eV": 2.9, "highest_plasma_frequency_eV": 3.89, "resistivity_times_mean_free_path_along_best_axis_1e-16_ohm_m2": 18.0, "resistivity_times_mean_free_path_along_worst_axis_1e-16_ohm_m2": 31.3}, "ground_state": {"method": "r²SCAN", "program": "dft", "energy_above_hull_meV_per_atom": 53, "magnetic_order": "none"}, "notes_on_the_results": {"notes": ["The plasma frequency is 3.89 eV along b, 3.79 along a and 2.90 along c, with a root mean square of 3.55. On their own k-mesh, these sums have 0.49 states per eV and atom at the Fermi level.", "The resistivity times λ is 18.0 × 10⁻¹⁶ Ω m² along b, 19.0 along a and 31.3 along c, with a harmonic mean of 21.4."]}, "run_times": {"this_property": ["r²SCAN single point with band energies, 17 runs (12 atoms, 144 k-points): from 15 s (bands at 50 k-points) to 52 s (bands at 936 k-points) on 16 vCPUs (AMD EPYC), summing to 12 min.", "BoltzTraP2, band interpolation and Boltzmann transport, 5 runs (12 atoms): from 4 s (6 bands, 50 irreducible k-points) to 24 s (7 bands, 2,002 irreducible k-points) on 4 vCPUs (AMD EPYC), summing to 44 s.", "BoltzTraP2, band interpolation and Boltzmann transport (12 atoms, 7 bands, 5,617 irreducible k-points): 2.6 min on 32 vCPUs (AMD EPYC).", "Together these used 4.5 vCPU-hours."]}}